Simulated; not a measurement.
{"formula": "SrMo2O4(AsO4)2", "space_group": "P2_1/c", "property": "effective masses", "method": {"name": "r²SCAN without spin–orbit coupling or phonons, as the bare bands' conductivity masses, averaged over each edge's carriers at 300 K", "program": "The DFT code and BoltzTraP2 26.3.1"}, "notes": ["A carrier's mass is the harmonic mean over directions.", "The distance to the next band is the least at one k-point, among the states within 0.1 eV of the edge.", "Coordinates of k are in the reciprocal axes of the conventional cell.", "The remaining notes are on the crystal's structure and ground state.", "In a wide-gap oxide of Ti, V, Nb, Ta, Mo or W, the gap in r²SCAN is typically 0 to 15% below the measured edge of absorption, by our tests."], "caution": "Some of these results are doubtful; see the notes after them.", "values": {"electron_mass_mₑ": 3.1, "electron_masses_by_direction_mₑ": {"at 16° from a": 1.5, "at 16° from the normal to the ab plane": 5.2, "along b": 8.1}, "electron_density_of_states_mass_mₑ": 5.1, "effective_density_of_conduction_states_at_300_K_per_cm3": 2.9e+20, "conduction_bottom_at": "near k = (0.5, 0.29, 0)", "distance_to_the_next_conduction_band_eV": 0.0, "hole_mass_mₑ": 10, "hole_masses_by_direction_mₑ": {"at 6° from the normal to the bc plane": 6.8, "along b": 10, "at 6° from c": 19}, "hole_density_of_states_mass_mₑ": 14, "effective_density_of_valence_states_at_300_K_per_cm3": 1.2e+21, "valence_top_at": "near k = (0, 0.33, 0)", "distance_to_the_next_valence_band_eV": 0.0}, "structure": {"cell": {"a": 6.581, "b": 6.876, "c": 10.543, "beta": 91.63}, "sites": [["Sr", "2a", 0, 0, 0], ["Mo", "4e", 0.2517, 0.0454, 0.6647], ["As", "4e", 0.2428, 0.041, 0.3454], ["O", "4e", 0.0477, 0.6198, 0.8405], ["O", "4e", 0.2125, 0.6787, 0.0963], ["O", "4e", 0.2243, 0.185, 0.4728], ["O", "4e", 0.2432, 0.1474, 0.2016], ["O", "4e", 0.2575, 0.5102, 0.3222], ["O", "4e", 0.4615, 0.5899, 0.8603]], "relaxed_in": "r²SCAN", "starting_structure": "a calculated one from the Materials Project"}, "ground_state": {"method": "r²SCAN", "program": "dft", "energy_above_hull_meV_per_atom": 23, "magnetic_order": "none"}, "notes_on_the_results": {"notes": ["HSE06 puts the valence top at zone-boundary point k = (0, 0.5, 0.5), so the holes' masses may differ from these."], "on_the_method": {"known_error": "We have no test on bands as narrow as its electrons' and holes', whose masses depend strongly on the functional, and whose real carriers often hop as small polarons."}}, "run_times": {"this_property": ["r²SCAN single point with band energies, 6 runs (34 atoms, 24 k-points): from 9 s (bands at 14 k-points) to 53 s (bands at 320 k-points) on 16 vCPUs (AMD EPYC), summing to 3.5 min.", "r²SCAN single point with band energies (34 atoms, 24 k-points, bands at 2 k-points): 21 s on 4 vCPUs (AMD EPYC).", "BoltzTraP2, band interpolation and Boltzmann transport (34 atoms, 14 bands, 550 irreducible k-points): 15 s on 4 vCPUs (Intel Xeon).", "Together these used 58 vCPU-minutes."]}}